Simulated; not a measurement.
{"formula": "FeC6O2N6H8", "space_group": "C2/m", "property": "dielectric response", "method": {"name": "r²SCAN+rVV10 finite displacements for the vibrations and the Born charges, by forces and Berry phases, and HSE06 perturbation theory for the electronic permittivity, at 0 K, in its magnetic order and averaged over that order's domains", "program": "dft", "known_error": "In our tests of this method on magnetic insulators in which HSE06 gave a value, most of them with a U, the electronic permittivity was typically 5% from the measured one (12 crystals, whose mean errors reached 10%), and the static one typically 7% (15, many measured at room temperature, whose mean errors reached 21%), but no tested crystal was molecular or hydrogen-bonded or was made of layers or chains."}, "notes": ["Perturbation theory here doesn't take r²SCAN with spin, so the electronic permittivity is HSE06's, on the same structure.", "Harmonic stretches of bonds to H lie several per cent above the real ones.", "The indices and the reflectance, at normal incidence, hold well below the gap and above the vibrations, and the polarisability is by Clausius and Mossotti's relation. A single permittivity is a mean over directions, and the single index and the reflectance follow from the mean electronic permittivity. The principal indices are listed lowest first, and the birefringence is their spread.", "Tensors have x along a and y in the plane of a and b, and a Born tensor is that of the atom at its site's listed position, with a row for each direction of the field. An element's sites are numbered in the structure's order.", "The listed frequencies are harmonic, at Γ and transverse, with each degenerate set given once, and a negative one is imaginary. Stability away from Γ wasn't calculated.", "The remaining notes are on the crystal's structure and ground state.", "Without a U, the gap in r²SCAN+rVV10 of a compound with moments on an open d shell can be several times too narrow.", "r²SCAN+rVV10 can choose the wrong magnetic order, or give one to a crystal that really has none."], "caution": "Some of these results are doubtful; see the notes after them.", "values": {"static_permittivity": null, "electronic_permittivity": 2.65, "ionic_permittivity": null, "refractive_index": 1.63, "principal_refractive_indices": [1.47, 1.565, 1.828], "birefringence": 0.358, "reflectance_below_the_gap": 0.057, "electronic_polarisability_Å3_per_formula_unit": 20.5, "static_permittivity_tensor": null, "electronic_permittivity_tensor": [[2.16, 0, 0], [0, 3.34, 0], [0, 0, 2.45]], "born_charges_e": [{"site": "Fe", "mean": 2.21, "tensor": [[2.6, 0, 0.2], [0, 2.57, 0], [0.16, 0, 1.45]]}, {"site": "C1", "mean": 0.49, "tensor": [[0.68, 0, -0.54], [0, 0.23, 0], [-0.48, 0, 0.55]]}, {"site": "C2", "mean": 1.13, "tensor": [[0.34, 0.18, 0.02], [0.26, 2.56, 1.17], [0.01, 0.79, 0.49]]}, {"site": "O", "mean": -1.23, "tensor": [[-1.4, 0, 0.2], [0, -0.75, 0], [0.07, 0, -1.54]]}, {"site": "N1", "mean": -1.68, "tensor": [[-0.34, 0, -0.14], [0, -3.39, 0], [-0.17, 0, -1.32]]}, {"site": "N2", "mean": -0.85, "tensor": [[-0.56, -0.08, -0.01], [-0.08, -1.47, -0.41], [0.03, -0.22, -0.5]]}, {"site": "H1", "mean": 0.08, "tensor": [[0.05, 0, -0.01], [0, 0.2, 0], [-0.06, 0, -0.01]]}, {"site": "H2", "mean": 0.7, "tensor": [[0.25, 0, 0.28], [0, 0.34, 0], [0.34, 0, 1.52]]}, {"site": "H3", "mean": -0.01, "tensor": [[-0.05, -0.12, 0.04], [-0.09, -0.04, -0.06], [0.08, -0.01, 0.05]]}], "infrared_active_frequencies_cm-1": [67, 84, 104, 114, 126, 143, 177, 227, 232, 236, 256, 275, 387, 481, 526, 537, 673, 760, 973, 1035, 1134, 1188, 1364, 1413, 1466, 1488, 1505, 2251, 2294, 2999, 3074, 3133, 3278], "permittivity_that_each_adds": null, "other_optical_frequencies_cm-1": [-35, 75, 87, 109, 124, 138, 160, 169, 180, 194, 214, 266, 367, 478, 529, 535, 677, 766, 975, 1029, 1134, 1189, 1363, 1418, 1470, 1483, 1513, 2232, 2297, 3000, 3075, 3132, 3280], "highest_polar_longitudinal_frequency_cm-1": 3343}, "structure": {"cell": {"a": 11.922, "b": 7.385, "c": 6.346, "beta": 120}, "sites": [["Fe", "2a", 0, 0, 0], ["C", "4i", 0.2325, 0, 0.8823], ["C", "8j", 0.0831, 0.3473, 0.353], ["O", "4i", 0.1869, 0, 0.0523], ["N", "4i", 0.3758, 0, 0.5308], ["N", "8j", 0.0518, 0.2045, 0.264], ["H", "4i", 0.148, 0, 0.7003], ["H", "4i", 0.259, 0, 0.2216], ["H", "8j", 0.2097, 0.3786, 0.0936]], "relaxed_in": "r²SCAN+rVV10", "starting_structure": "a measured one from the Crystallography Open Database"}, "ground_state": {"method": "r²SCAN+rVV10", "program": "dft", "energy_above_hull_meV_per_atom": 306, "magnetic_order": "antiferromagnetic"}, "notes_on_the_results": {"notes": ["The static permittivity is too unsure to count as a result. It rests on a polar vibration so soft, at 67 cm⁻¹, that a small error in the forces would change it by more than a fifth. As calculated, the static permittivity would be 6.10 along b, and from 2.97 to 3.38 in the plane of a and c, with a mean of 4.15.", "The lowest optical vibration's kinetic energy is 55% O and 29% N, and the highest one's 93% H.", "By site, the lowest vibration's kinetic energy is 55% O and 29% N2.", "The lowest vibration at Γ, at 35i cm⁻¹, is too near zero to tell whether the crystal would distort.", "Where the gap without exact exchange is narrow or closed, as it is here, HSE06's electronic permittivity can be far off.", "The structure's symmetry forbids piezoelectricity.", "For comparison, the crystal was relaxed again and calculated wholly in PBEsol, with a U of 3.5 eV on Fe, without dispersion forces. Its volume there is 8.2% larger. Its gap on the k-mesh is then 3.00 eV. That gives a mean electronic permittivity of 2.68 and no firm static one, with the lowest vibration at 6i cm⁻¹. That relaxation, and any run in PBEsol with phonons or Berry phases, count in this record's times, but not in its values."]}, "run_times": {"this_property": ["r²SCAN+rVV10 finite-difference Γ-point phonons with their ground state, 2 runs (46 atoms, spin-polarised): 76 min (60 k-points) and 78 min (196 k-points) on 16 vCPUs.", "r²SCAN+rVV10 single point with Berry-phase polarisation, 70 runs (46 atoms, 144 k-points, spin-polarised): 58 s to 5.0 min each on 16 vCPUs, summing to 3.1 h.", "HSE06 single point (46 atoms, 18 k-points, spin-polarised): 2.1 min on 16 vCPUs (Intel Xeon).", "HSE06 DFPT permittivity and Born charges with their ground state (46 atoms, 18 k-points, further k-points of its own for the field's response, spin-polarised): 12 min on 32 vCPUs (Intel Xeon).", "PBEsol+U single point, 2 runs (46 atoms, 24 k-points, spin-polarised): 9 to 17 s each on 16 vCPUs.", "PBEsol+U search for the lowest filling of the orbitals (46 atoms, 6 k-points, spin-polarised, light settings): 67 s on 4 vCPUs (Intel Xeon).", "PBEsol+U relaxation, 3 runs (46 atoms, spin-polarised): from 15 s (24 k-points, 2 steps) to 70 s (24 k-points, 12 steps) on 16 vCPUs (Intel Xeon), summing to 1.8 min.", "PBEsol+U single point with band energies, 2 runs (46 atoms, 75 k-points, spin-polarised): 32 s (bands at 25 k-points) and 2.0 min (bands at 107 k-points) on 16 vCPUs (Intel Xeon).", "PBEsol+U DFPT Γ-point phonons, permittivity and Born charges with their ground state (46 atoms, 32 k-points, spin-polarised): 5.8 h on 16 vCPUs (Intel Xeon).", "Together these used 191 vCPU-hours."]}}